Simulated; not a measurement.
{"material": "HfN on Ge(001)", "family": "metallic compounds on silicon and germanium", "design": {"semiconductor": "Ge", "face": "(001)", "contact": "HfN"}, "name": "HfN on Ge(001)", "semiconductor": "Ge", "semiconductor_face": "(001)", "contact": "HfN", "contact_structure": "rock salt", "contact_space_group": "Fm-3m", "spin": "none, so any magnetic order is left out", "terminating_element": null, "segregated_element": null, "method": "Periodic cells of alternating semiconductor and contact, each with two interfaces and its own orientation of the contact, which takes the strain. The learned potential PET-MAD chose each cell's endings and arrangement. Our DFT code then relaxed all but the semiconductor's middle in r²SCAN (PAW, 480 eV). A barrier joins r²SCAN's Fermi level to the bulk's HSE06 band edges through the electrostatic potential in that middle, with spin–orbit coupling in the valence edge. It and the interface energy are means of the cell's two interfaces. The interface energy is against the bulk semiconductor and the strained contact, whose strain energy is the learned potential's, at the chemical potentials given, which are in the middle of any range that is left free, and against the pure element for any added atoms. That with no reservoir has each cell at the potentials that favour it least, of those that the two crystals allow. A relaxation has settled once its forces are under 0.12 eV/Å and the next step promises under 0.03 eV, or once they are under 0.35 eV/Å and two steps have gained under 0.03 eV.", "check_against_measurements": {"summary": "This method failed its comparison with measurements on such contacts. Against published barriers of 12 compound contacts on Si and Ge, half of them sputtered nitrides and most with one reading, it was 0.30 eV off (root mean square). The difference between two contacts was 0.36 eV off, which is worse than the 0.26 eV of predicting none, and had the right sign in only 7 of 18 pairs that differ by 0.2 eV or more. Three of the nitrides, including the worst miss, had an amorphous layer at the interface, which the calculation lacks, but it fails without them too. SiGe and interface energies are unchecked. So these values are this method's, and aren't known to be a real contact's.", "properties": {}}, "known_limit": "In the comparison with measurements, six of the seven contacts on Ge whose electron barriers were calculated under 0.35 eV measure 0.49 to 0.60 eV. So a low calculated electron barrier on Ge, or a high one for holes, is probably not a real contact's.", "notes": ["every interface is clean and at 0 K; the search lets the outer 3 to 4 Å of each crystal mix, which for a reactive metal can take up most or all of the contact, as that may be only 11 Å thick", "the search is short and can miss the lowest arrangement, and the barriers have no image lowering or band bending", "the k-mesh is shifted to leave out the zone's centre, so states at a band's very edge aren't sampled; a negative barrier means that the Fermi level lies in the band, and its size is rough", "VASP supplied the band edges' small steps from the k-mesh to the true extrema, and the spin–orbit shift"], "caution": "Some of these results are doubtful; see the notes after them.", "electron_barrier_eV": 0.54, "hole_barrier_eV": 0.11, "hse06_band_gap_eV": 0.65, "interface_energy_J_per_m2": 1.46, "interface_energy_with_no_reservoir_J_per_m2": 2.3, "values_are": "means over the cells", "cells_without_a_result": 0, "barrier_standard_error_eV": 0.27, "barrier_standard_error_is": "from these cells' scatter", "chemical_potentials_against_the_elements_eV": {"Ge": 0.0, "Hf": -1.88, "N": -1.88}, "cells": [{"contact_face": "(100)", "contact_strains_percent": [-0.8, -0.8], "area_angstrom2": 80.5, "formula": "Ge95Hf48N48", "electron_barrier_eV": 0.81, "hole_barrier_eV": -0.16, "interface_energy_J_per_m2": 1.31, "k_mesh": [4, 4, 1], "largest_force_eV_per_angstrom": 0.091, "relaxation_settled": true, "thickest_mixed_layer_angstrom": 0.0, "contact_atoms": 96, "contact_atoms_over_3.6_angstrom_from_the_semiconductors": 70, "structure_from_the_learned_potential": {"lattice_angstrom": [[4.013, 8.027, 0.0], [-8.027, 4.013, 0.0], [-2.952, 2.725, 42.29]], "species": ["N", "N", "N", "Hf", "N", "N", "Hf", "N", "N", "N", "Hf", "Hf", "Hf", "Hf", "Hf", "Hf", "N", "Hf", "N", "Hf", "N", "N", "N", "N", "N", "N", "Hf", "Hf", "Hf", "Hf", "Hf", "Hf", "Ge", "Ge", "Ge", "Ge", "Ge", "Ge", "Ge", "Ge", "Ge", "Ge", "Ge", "Ge", "Ge", "Ge", "Ge", "Ge", "Ge", "Ge", "Ge", "Ge", "Ge", "Ge", "Ge", "Ge", "Ge", "Ge", "Ge", "Ge", "Ge", "Ge", "Ge", "Ge", "Ge", "Ge", "Ge", "Ge", "Ge", "Ge", "Ge", "Ge", "Ge", "Ge", "Ge", "Ge", "Ge", "Ge", "Ge", "Ge", "Ge", "Ge", "Ge", "Ge", "Ge", "Ge", "Ge", "Ge", "Ge", "Ge", "Ge", "Ge", "Ge", "Ge", "Ge", "Ge", "Ge", "Ge", "Ge", "Ge", "Ge", "Ge", "Ge", "Ge", "Ge", "Ge", "Ge", "Ge", "Ge", "Ge", "Ge", "Ge", "Ge", "Ge", "Ge", "Ge", "Ge", "Ge", "Ge", "Ge", "Ge", "Ge", "Ge", "Ge", "Ge", "Ge", "Ge", "Hf", "Hf", "Hf", "Hf", "Hf", "Hf", "N", "N", "N", "N", "N", "N", "Hf", "N", "Hf", "N", "Hf", "Hf", "Hf", "Hf", "Hf", "Hf", "N", "N", "N", "Hf", "N", "N", "Hf", "N", "N", "N", "N", "N", "N", "N", "N", "N", "N", "N", "Hf", "Hf", "Hf", "Hf", "Hf", "Hf", "Hf", "Hf", "N", "N", "N", "N", "N", "N", "N", "N", "Hf", "Hf", "Hf", "Hf", "Hf", "Hf", "Hf", "Hf"], "cartesian_positions_angstrom": [[-2.41, 4.683, -17.617], [-1.398, 1.672, -17.668], [-3.396, 7.717, -17.658], [-0.412, 3.708, -17.803], [-0.391, 8.691, -17.655], [-6.402, 6.73, -17.648], [-7.381, 4.693, -17.782], [-5.394, 3.704, -17.629], [-4.385, 10.737, -17.626], [0.605, 5.688, -17.619], [1.604, 7.683, -17.751], [-5.392, 8.733, -17.749], [-3.424, 2.694, -17.748], [-2.379, 9.722, -17.739], [-4.388, 5.697, -17.735], [-1.41, 6.685, -17.74], [-0.43, 3.636, -15.66], [-1.378, 1.673, -15.524], [-7.384, 4.782, -15.587], [-6.419, 6.761, -15.468], [-1.427, 6.651, -15.53], [-2.364, 9.731, -15.513], [-3.391, 2.641, -15.513], [-4.414, 5.74, -15.504], [-5.39, 8.756, -15.51], [1.631, 7.681, -15.475], [-4.383, 10.736, -15.397], [-3.394, 7.716, -15.379], [-0.372, 8.695, -15.391], [0.589, 5.68, -15.352], [-5.421, 3.726, -15.257], [-2.413, 4.644, -15.232], [-0.308, 4.194, -13.087], [-7.407, 3.81, -12.874], [-0.686, 8.079, -12.681], [-3.312, 7.994, -12.642], [-4.4, 4.029, -12.693], [0.05, 2.02, -11.695], [-0.097, 6.028, -11.396], [-3.998, 6.041, -11.318], [-3.841, 9.989, -11.292], [-0.086, 10.037, -11.314], [-1.947, 1.978, -10.117], [2.016, 6.046, -10.073], [-6.076, 6.122, -10.029], [-2.014, 5.95, -9.864], [-1.964, 10.055, -9.757], [2.035, 8.036, -8.612], [1.99, 4.077, -8.569], [-1.983, 3.919, -8.54], [-6.031, 4.119, -8.514], [-2.002, 7.986, -8.455], [-4.003, 4.018, -7.115], [0.044, 8.019, -7.114], [3.999, 8.051, -7.113], [0.008, 4.012, -7.109], [-4.04, 8.03, -7.098], [-0.001, 10.032, -5.688], [-4.012, 6.02, -5.679], [-4.015, 10.048, -5.686], [0.0, 2.015, -5.675], [0.007, 6.018, -5.681], [2.007, 6.02, -4.257], [-2.007, 2.007, -4.257], [-2.007, 6.02, -4.257], [-2.007, 10.033, -4.257], [-6.02, 6.02, -4.257], [2.007, 8.027, -2.838], [-2.007, 4.013, -2.838], [-2.007, 8.027, -2.838], [-6.02, 4.013, -2.838], [-6.02, 8.027, -2.838], [-4.013, 8.027, -1.419], [0.0, 0.0, -1.419], [0.0, 4.013, -1.419], [0.0, 8.027, -1.419], [-4.013, 4.013, -1.419], [-4.013, 10.033, 0.0], [0.0, 2.007, 0.0], [0.0, 6.02, 0.0], [0.0, 10.033, 0.0], [-4.013, 6.02, 0.0], [-2.007, 6.02, 1.419], [-2.007, 10.033, 1.419], [-6.02, 6.02, 1.419], [2.007, 6.02, 1.419], [-2.007, 2.007, 1.419], [-2.007, 8.027, 2.838], [-6.02, 4.013, 2.838], [-6.02, 8.027, 2.838], [2.007, 8.027, 2.838], [-2.007, 4.013, 2.838], [0.0, 4.013, 4.257], [0.0, 8.027, 4.257], [-4.013, 4.013, 4.257], [-4.013, 8.027, 4.257], [0.0, 0.0, 4.257], [0.002, 6.021, 5.676], [-0.008, 10.036, 5.689], [-4.007, 6.023, 5.688], [-4.022, 10.027, 5.683], [-0.008, 2.006, 5.68], [-6.026, 6.049, 7.098], [1.996, 6.014, 7.11], [-1.99, 6.038, 7.114], [-2.023, 9.989, 7.116], [-2.011, 2.001, 7.116], [-6.076, 4.01, 8.453], [-1.914, 4.03, 8.516], [1.9, 8.007, 8.539], [-5.971, 8.046, 8.57], [-2.01, 8.0, 8.618], [-4.009, 3.977, 9.753], [3.928, 8.039, 9.865], [0.088, 4.073, 10.033], [-4.005, 8.017, 10.075], [-0.039, 7.976, 10.119], [-4.028, 2.104, 11.314], [-4.076, 5.848, 11.295], [0.005, 1.995, 11.321], [-4.027, 10.132, 11.393], [0.001, 5.981, 11.693], [-2.008, 2.42, 12.69], [-6.069, 5.313, 12.649], [-1.975, 10.72, 12.682], [-2.221, 5.411, 12.867], [2.168, 6.327, 13.086], [2.624, 8.44, 15.242], [-2.307, 3.42, 15.266], [-4.368, 9.451, 15.362], [-1.354, 10.416, 15.399], [-6.343, 5.412, 15.389], [-3.32, 6.395, 15.404], [-2.364, 8.41, 15.478], [-5.302, 7.404, 15.51], [-0.292, 2.415, 15.506], [0.621, 9.42, 15.514], [-4.329, 4.379, 15.512], [-3.393, 11.47, 15.532], [0.729, 4.424, 15.476], [-1.251, 5.386, 15.586], [-0.347, 7.408, 15.529], [1.618, 6.459, 15.662], [-3.361, 11.451, 17.745], [-0.336, 2.389, 17.742], [-4.339, 4.393, 17.742], [0.673, 9.45, 17.752], [-5.327, 7.406, 17.756], [-2.363, 8.436, 17.756], [-4.357, 9.438, 17.625], [-3.322, 6.4, 17.63], [-2.328, 3.397, 17.63], [-1.339, 5.382, 17.785], [0.696, 4.405, 17.657], [-1.355, 10.434, 17.662], [1.688, 6.438, 17.809], [-6.342, 5.412, 17.671], [-0.347, 7.426, 17.675], [2.664, 8.44, 17.62], [-5.345, 7.42, 20.05], [-4.344, 4.41, 20.047], [-1.332, 5.415, 20.066], [-0.329, 2.405, 20.043], [-3.342, 11.437, 20.052], [-2.338, 8.426, 20.052], [0.67, 9.431, 20.054], [1.675, 6.421, 20.081], [2.678, 8.432, 20.0], [-4.343, 9.429, 19.989], [-1.339, 10.433, 19.988], [-0.337, 7.428, 19.992], [0.676, 4.406, 19.994], [-6.351, 5.412, 19.993], [-3.343, 6.415, 19.975], [-2.339, 3.404, 19.993], [-6.352, 5.415, 22.247], [-1.335, 10.433, 22.244], [-2.336, 3.413, 22.229], [2.68, 8.427, 22.246], [-4.346, 9.43, 22.242], [-3.342, 6.419, 22.211], [-0.33, 7.426, 22.245], [0.673, 4.415, 22.253], [1.676, 6.422, 22.311], [-5.355, 7.424, 22.294], [-2.34, 8.43, 22.305], [-1.329, 5.421, 22.306], [-0.329, 2.407, 22.298], [-3.345, 11.434, 22.31], [-4.351, 4.408, 22.305], [0.673, 9.431, 22.315]]}, "structure_relaxed_in_r2scan": {"lattice_angstrom": [[4.013, 8.027, 0.0], [-8.027, 4.013, 0.0], [-2.954, 2.747, 42.338]], "species": ["N", "N", "N", "Hf", "N", "N", "Hf", "N", "N", "N", "Hf", "Hf", "Hf", "Hf", "Hf", "Hf", "N", "Hf", "N", "Hf", "N", "N", "N", "N", "N", "N", "Hf", "Hf", "Hf", "Hf", "Hf", "Hf", "Ge", "Ge", "Ge", "Ge", "Ge", "Ge", "Ge", "Ge", "Ge", "Ge", "Ge", "Ge", "Ge", "Ge", "Ge", "Ge", "Ge", "Ge", "Ge", "Ge", "Ge", "Ge", "Ge", "Ge", "Ge", "Ge", "Ge", "Ge", "Ge", "Ge", "Ge", "Ge", "Ge", "Ge", "Ge", "Ge", "Ge", "Ge", "Ge", "Ge", "Ge", "Ge", "Ge", "Ge", "Ge", "Ge", "Ge", "Ge", "Ge", "Ge", "Ge", "Ge", "Ge", "Ge", "Ge", "Ge", "Ge", "Ge", "Ge", "Ge", "Ge", "Ge", "Ge", "Ge", "Ge", "Ge", "Ge", "Ge", "Ge", "Ge", "Ge", "Ge", "Ge", "Ge", "Ge", "Ge", "Ge", "Ge", "Ge", "Ge", "Ge", "Ge", "Ge", "Ge", "Ge", "Ge", "Ge", "Ge", "Ge", "Ge", "Ge", "Ge", "Ge", "Ge", "Ge", "Hf", "Hf", "Hf", "Hf", "Hf", "Hf", "N", "N", "N", "N", "N", "N", "Hf", "N", "Hf", "N", "Hf", "Hf", "Hf", "Hf", "Hf", "Hf", "N", "N", "N", "Hf", "N", "N", "Hf", "N", "N", "N", "N", "N", "N", "N", "N", "N", "N", "N", "Hf", "Hf", "Hf", "Hf", "Hf", "Hf", "Hf", "Hf", "N", "N", "N", "N", "N", "N", "N", "N", "Hf", "Hf", "Hf", "Hf", "Hf", "Hf", "Hf", "Hf"], "cartesian_positions_angstrom": [[-2.424, 4.663, -17.595], [-1.415, 1.656, -17.617], [-3.411, 7.701, -17.608], [-0.425, 3.688, -17.764], [-0.405, 8.677, -17.609], [-6.418, 6.712, -17.594], [-7.399, 4.683, -17.764], [-5.41, 3.681, -17.61], [-4.401, 10.713, -17.59], [0.599, 5.668, -17.585], [1.59, 7.668, -17.751], [-5.396, 8.708, -17.743], [-3.433, 2.679, -17.732], [-2.388, 9.691, -17.722], [-4.399, 5.687, -17.74], [-1.433, 6.668, -17.727], [-0.449, 3.616, -15.646], [-1.392, 1.658, -15.49], [-7.399, 4.757, -15.598], [-6.44, 6.731, -15.442], [-1.442, 6.631, -15.512], [-2.376, 9.714, -15.504], [-3.402, 2.628, -15.5], [-4.428, 5.716, -15.492], [-5.41, 8.728, -15.498], [1.614, 7.664, -15.468], [-4.385, 10.729, -15.35], [-3.422, 7.692, -15.356], [-0.383, 8.662, -15.352], [0.575, 5.644, -15.324], [-5.424, 3.709, -15.211], [-2.416, 4.626, -15.144], [-0.339, 4.239, -12.99], [-7.4, 3.832, -12.852], [-0.694, 8.082, -12.654], [-3.286, 8.009, -12.638], [-4.356, 4.042, -12.674], [0.04, 2.036, -11.685], [-0.08, 6.056, -11.347], [-3.97, 6.049, -11.309], [-3.856, 10.008, -11.294], [-0.086, 10.046, -11.298], [-1.952, 1.988, -10.088], [2.024, 6.053, -10.027], [-6.062, 6.121, -10.029], [-2.007, 5.974, -9.836], [-1.977, 10.061, -9.755], [2.035, 8.046, -8.585], [1.992, 4.067, -8.553], [-1.979, 3.938, -8.529], [-6.035, 4.119, -8.518], [-2.005, 8.004, -8.444], [-4.006, 4.022, -7.116], [0.038, 8.024, -7.104], [4.004, 8.06, -7.104], [0.01, 4.015, -7.098], [-4.039, 8.036, -7.089], [-0.004, 10.038, -5.688], [-4.01, 6.022, -5.679], [-4.017, 10.053, -5.683], [0.002, 2.019, -5.67], [0.008, 6.021, -5.677], [2.007, 6.02, -4.257], [-2.007, 2.007, -4.257], [-2.007, 6.02, -4.257], [-2.007, 10.033, -4.257], [-6.02, 6.02, -4.257], [2.007, 8.027, -2.838], [-2.007, 4.013, -2.838], [-2.007, 8.027, -2.838], [-6.02, 4.013, -2.838], [-6.02, 8.027, -2.838], [-4.013, 8.027, -1.419], [0.0, 0.0, -1.419], [0.0, 4.013, -1.419], [0.0, 8.027, -1.419], [-4.013, 4.013, -1.419], [-4.013, 10.033, 0.0], [0.0, 2.007, 0.0], [0.0, 6.02, 0.0], [0.0, 10.033, 0.0], [-4.013, 6.02, 0.0], [-2.007, 6.02, 1.419], [-2.007, 10.033, 1.419], [-6.02, 6.02, 1.419], [2.007, 6.02, 1.419], [-2.007, 2.007, 1.419], [-2.007, 8.027, 2.838], [-6.02, 4.013, 2.838], [-6.02, 8.027, 2.838], [2.007, 8.027, 2.838], [-2.007, 4.013, 2.838], [0.0, 4.013, 4.257], [0.0, 8.027, 4.257], [-4.013, 4.013, 4.257], [-4.013, 8.027, 4.257], [0.0, 0.0, 4.257], [0.01, 6.019, 5.669], [0.003, 10.037, 5.687], [-3.996, 6.024, 5.682], [-4.014, 10.026, 5.676], [-0.0, 2.003, 5.678], [-6.013, 6.045, 7.087], [2.006, 6.01, 7.095], [-1.976, 6.029, 7.102], [-2.012, 9.995, 7.101], [-2.001, 2.0, 7.114], [-6.046, 4.012, 8.44], [-1.904, 4.028, 8.515], [1.927, 7.999, 8.525], [-5.972, 8.041, 8.549], [-1.992, 7.998, 8.582], [-3.989, 3.985, 9.751], [3.964, 8.028, 9.83], [0.097, 4.054, 10.025], [-3.986, 8.01, 10.022], [-0.023, 7.972, 10.082], [-4.005, 2.092, 11.292], [-4.045, 5.864, 11.289], [0.024, 1.962, 11.304], [-3.983, 10.116, 11.338], [0.024, 5.98, 11.678], [-1.984, 2.341, 12.668], [-6.043, 5.292, 12.634], [-1.956, 10.726, 12.645], [-2.191, 5.399, 12.844], [2.229, 6.365, 12.979], [2.606, 8.436, 15.143], [-2.323, 3.416, 15.2], [-4.398, 9.458, 15.32], [-1.379, 10.418, 15.34], [-6.364, 5.43, 15.352], [-3.327, 6.39, 15.334], [-2.381, 8.422, 15.462], [-5.333, 7.416, 15.491], [-0.311, 2.421, 15.485], [0.607, 9.421, 15.49], [-4.346, 4.383, 15.492], [-3.411, 11.475, 15.502], [0.696, 4.433, 15.446], [-1.273, 5.393, 15.585], [-0.363, 7.414, 15.484], [1.593, 6.466, 15.632], [-3.38, 11.462, 17.716], [-0.354, 2.386, 17.736], [-4.356, 4.399, 17.711], [0.668, 9.459, 17.728], [-5.338, 7.408, 17.737], [-2.381, 8.442, 17.744], [-4.376, 9.435, 17.567], [-3.341, 6.411, 17.565], [-2.352, 3.406, 17.578], [-1.364, 5.386, 17.751], [0.679, 4.414, 17.602], [-1.365, 10.44, 17.61], [1.68, 6.454, 17.752], [-6.354, 5.418, 17.616], [-0.363, 7.432, 17.616], [2.646, 8.443, 17.57], [-5.372, 7.421, 20.11], [-4.367, 4.41, 20.102], [-1.349, 5.42, 20.121], [-0.344, 2.402, 20.111], [-3.352, 11.446, 20.111], [-2.346, 8.434, 20.118], [0.654, 9.433, 20.106], [1.659, 6.428, 20.117], [2.662, 8.429, 19.952], [-4.357, 9.428, 19.942], [-1.362, 10.429, 19.944], [-0.359, 7.423, 19.94], [0.662, 4.412, 19.949], [-6.364, 5.424, 19.938], [-3.357, 6.431, 19.929], [-2.345, 3.413, 19.95], [-6.37, 5.42, 22.227], [-1.353, 10.44, 22.214], [-2.35, 3.404, 22.206], [2.666, 8.43, 22.23], [-4.362, 9.434, 22.212], [-3.366, 6.426, 22.202], [-0.344, 7.424, 22.213], [0.665, 4.41, 22.213], [1.654, 6.425, 22.399], [-5.364, 7.425, 22.365], [-2.345, 8.432, 22.378], [-1.348, 5.424, 22.391], [-0.351, 2.417, 22.364], [-3.347, 11.429, 22.396], [-4.356, 4.402, 22.396], [0.647, 9.436, 22.388]]}}, {"contact_face": "(111)", "contact_strains_percent": [2.4, -1.5], "area_angstrom2": 80.5, "formula": "Ge90Hf45N54", "electron_barrier_eV": 0.27, "hole_barrier_eV": 0.38, "interface_energy_J_per_m2": 1.61, "k_mesh": [6, 2, 1], "largest_force_eV_per_angstrom": 0.086, "relaxation_settled": true, "thickest_mixed_layer_angstrom": 0.0, "contact_atoms": 99, "contact_atoms_over_3.6_angstrom_from_the_semiconductors": 65, "structure_from_the_learned_potential": {"lattice_angstrom": [[4.013, 4.013, 0.0], [-12.04, 8.027, 0.0], [1.427, 2.02, 40.272]], "species": ["N", "N", "N", "N", "N", "N", "N", "N", "N", "Hf", "Hf", "Hf", "Hf", "Hf", "Hf", "Hf", "Hf", "Hf", "N", "N", "N", "N", "N", "N", "N", "N", "N", "Ge", "Ge", "Ge", "Ge", "Ge", "Ge", "Ge", "Ge", "Ge", "Ge", "Ge", "Ge", "Ge", "Ge", "Ge", "Ge", "Ge", "Ge", "Ge", "Ge", "Ge", "Ge", "Ge", "Ge", "Ge", "Ge", "Ge", "Ge", "Ge", "Ge", "Ge", "Ge", "Ge", "Ge", "Ge", "Ge", "Ge", "Ge", "Ge", "Ge", "Ge", "Ge", "Ge", "Ge", "Ge", "Ge", "Ge", "Ge", "Ge", "Ge", "Ge", "Ge", "Ge", "Ge", "Ge", "Ge", "Ge", "Ge", "Ge", "Ge", "Ge", "Ge", "Ge", "Ge", "Ge", "Ge", "Ge", "Ge", "Ge", "Ge", "Ge", "Ge", "Ge", "Ge", "Ge", "Ge", "Ge", "Ge", "Ge", "Ge", "Ge", "Ge", "Ge", "Ge", "Ge", "Ge", "Ge", "Ge", "Ge", "Ge", "N", "N", "N", "N", "N", "N", "N", "N", "N", "Hf", "Hf", "Hf", "Hf", "Hf", "Hf", "Hf", "Hf", "Hf", "N", "N", "N", "N", "N", "N", "N", "N", "N", "Hf", "Hf", "Hf", "Hf", "Hf", "Hf", "Hf", "Hf", "Hf", "N", "N", "N", "N", "N", "N", "N", "N", "N", "Hf", "Hf", "Hf", "Hf", "Hf", "Hf", "Hf", "Hf", "Hf", "N", "N", "N", "N", "N", "N", "N", "N", "N", "Hf", "Hf", "Hf", "Hf", "Hf", "Hf", "Hf", "Hf", "Hf"], "cartesian_positions_angstrom": [[-3.794, 9.158, -16.964], [0.666, 4.712, -16.972], [-6.92, 8.289, -16.948], [-0.214, 1.562, -16.95], [-2.495, 3.833, -16.936], [-10.056, 7.411, -16.923], [-4.651, 6.039, -16.91], [-1.581, 6.895, -16.912], [-9.16, 10.504, -16.902], [-0.766, 3.287, -15.649], [-6.039, 4.734, -15.562], [-10.499, 9.223, -15.509], [-8.285, 6.867, -15.501], [0.197, 6.422, -15.506], [-7.346, 10.039, -15.48], [2.421, 4.262, -15.493], [-5.202, 7.793, -15.455], [-2.883, 5.564, -15.433], [-2.024, 2.027, -14.637], [-6.484, 6.467, -14.614], [-5.592, 9.61, -14.594], [-8.706, 8.699, -14.495], [-3.338, 7.411, -14.49], [-4.245, 4.232, -14.478], [-7.784, 11.882, -14.475], [1.048, 3.043, -14.462], [-1.054, 5.041, -14.453], [0.068, 4.036, -13.021], [-8.865, 8.186, -12.66], [-3.178, 7.905, -12.655], [-4.627, 4.067, -12.622], [-11.421, 8.02, -12.615], [-8.012, 6.038, -11.582], [-0.061, 2.075, -11.454], [0.083, 6.0, -11.45], [-8.061, 10.068, -11.296], [-3.968, 6.02, -11.29], [-5.964, 9.945, -10.009], [-6.059, 6.119, -9.998], [-1.919, 5.912, -9.95], [-1.992, 2.009, -9.95], [1.934, 2.12, -9.946], [-10.028, 8.027, -8.615], [-1.997, 8.031, -8.616], [-1.985, 3.977, -8.475], [-6.015, 8.035, -8.486], [1.998, 4.055, -8.474], [-12.006, 8.022, -7.124], [-8.052, 8.039, -7.121], [-3.978, 8.02, -7.122], [-4.036, 4.025, -7.124], [0.005, 4.016, -7.053], [0.011, 1.99, -5.673], [-8.025, 6.022, -5.695], [-8.029, 10.036, -5.685], [-0.008, 6.042, -5.674], [-4.009, 6.023, -5.685], [-6.02, 10.033, -4.257], [-2.007, 6.02, -4.257], [-6.02, 6.02, -4.257], [2.007, 2.007, -4.257], [-2.007, 2.007, -4.257], [-10.033, 8.027, -2.838], [-2.007, 8.027, -2.838], [-6.02, 8.027, -2.838], [2.007, 4.013, -2.838], [-2.007, 4.013, -2.838], [-4.013, 8.027, -1.419], [0.0, 4.013, -1.419], [-4.013, 4.013, -1.419], [-8.027, 8.027, -1.419], [4.013, 4.013, -1.419], [-8.027, 6.02, 0.0], [0.0, 6.02, 0.0], [-4.013, 6.02, 0.0], [-8.027, 10.033, 0.0], [0.0, 2.007, 0.0], [-2.007, 6.02, 1.419], [2.007, 2.007, 1.419], [-2.007, 2.007, 1.419], [-6.02, 6.02, 1.419], [-6.02, 10.033, 1.419], [-2.007, 8.027, 2.838], [2.007, 4.013, 2.838], [-2.007, 4.013, 2.838], [-6.02, 8.027, 2.838], [-10.033, 8.027, 2.838], [0.0, 4.013, 4.257], [-8.027, 8.027, 4.257], [4.013, 4.013, 4.257], [-4.013, 4.013, 4.257], [-4.013, 8.027, 4.257], [0.026, 6.012, 5.69], [-8.03, 10.033, 5.65], [-0.031, 2.009, 5.692], [-4.048, 6.028, 5.692], [-8.001, 6.017, 5.694], [-6.031, 10.072, 7.057], [-10.031, 9.994, 7.057], [-2.011, 6.016, 7.056], [-6.028, 6.02, 7.19], [-2.01, 2.009, 7.183], [2.077, 3.907, 8.519], [-6.103, 8.137, 8.528], [-10.04, 8.025, 8.531], [-2.061, 4.103, 8.577], [-1.965, 7.931, 8.571], [-4.056, 8.025, 9.866], [0.032, 3.981, 9.868], [-8.102, 8.054, 10.033], [-7.967, 11.974, 10.021], [-4.024, 3.995, 10.151], [-0.614, 2.012, 11.188], [-7.408, 5.964, 11.195], [0.843, 5.858, 11.23], [-4.844, 6.138, 11.23], [-8.093, 10.029, 11.591], [-6.964, 8.995, 13.034], [-9.07, 10.999, 13.032], [-0.237, 2.159, 13.05], [-7.788, 5.794, 13.054], [-4.682, 6.629, 13.066], [0.686, 5.342, 13.068], [-2.428, 4.431, 13.17], [-1.538, 7.574, 13.188], [-10.01, 7.998, 13.21], [-5.137, 8.478, 14.01], [-2.818, 6.248, 14.032], [1.598, 1.75, 14.064], [-0.674, 4.004, 14.057], [-8.219, 7.618, 14.082], [-3.749, 3.161, 14.077], [2.478, 4.821, 14.087], [-5.995, 5.294, 14.139], [-7.256, 10.749, 14.222], [1.142, 3.535, 15.473], [-6.438, 7.143, 15.489], [-3.368, 7.998, 15.486], [-1.976, 2.615, 15.497], [-5.524, 10.206, 15.511], [0.221, 0.436, 15.524], [-1.099, 5.751, 15.522], [-8.686, 9.327, 15.546], [-4.226, 4.879, 15.539], [-0.197, 2.204, 16.834], [2.914, 3.09, 16.86], [-2.437, 4.426, 16.841], [0.691, 5.319, 16.831], [-4.667, 6.676, 16.833], [-1.557, 7.548, 16.852], [-6.889, 8.894, 16.859], [-7.787, 5.779, 16.839], [-10.01, 8.004, 16.871], [1.596, 1.77, 18.115], [-7.325, 10.689, 18.119], [-0.633, 4.006, 18.096], [2.492, 4.901, 18.097], [-2.874, 6.222, 18.098], [-3.763, 3.104, 18.09], [-5.084, 8.468, 18.1], [-5.982, 5.341, 18.101], [-8.208, 7.571, 18.111], [-1.963, 2.679, 19.42], [1.162, 3.57, 19.42], [-4.195, 4.904, 19.424], [-1.074, 5.798, 19.42], [-6.416, 7.139, 19.428], [-3.299, 8.028, 19.427], [-8.648, 9.364, 19.431], [-5.524, 10.258, 19.432], [0.267, 0.447, 19.43], [-0.162, 2.247, 20.731], [2.956, 3.13, 20.748], [-2.399, 4.472, 20.736], [0.732, 5.367, 20.728], [-4.625, 6.702, 20.747], [-1.51, 7.589, 20.747], [-6.844, 8.94, 20.758], [-7.732, 5.821, 20.751], [-9.972, 8.038, 20.751], [-3.723, 3.149, 21.992], [-0.602, 4.04, 21.978], [-5.944, 5.367, 22.019], [-2.825, 6.264, 22.012], [-8.174, 7.618, 22.01], [-5.041, 8.51, 22.0], [1.626, 1.814, 22.014], [-7.29, 10.739, 22.019], [2.529, 4.942, 21.989]]}, "structure_relaxed_in_r2scan": {"lattice_angstrom": [[4.013, 4.013, 0.0], [-12.04, 8.027, 0.0], [1.402, 2.026, 40.151]], "species": ["N", "N", "N", "N", "N", "N", "N", "N", "N", "Hf", "Hf", "Hf", "Hf", "Hf", "Hf", "Hf", "Hf", "Hf", "N", "N", "N", "N", "N", "N", "N", "N", "N", "Ge", "Ge", "Ge", "Ge", "Ge", "Ge", "Ge", "Ge", "Ge", "Ge", "Ge", "Ge", "Ge", "Ge", "Ge", "Ge", "Ge", "Ge", "Ge", "Ge", "Ge", "Ge", "Ge", "Ge", "Ge", "Ge", "Ge", "Ge", "Ge", "Ge", "Ge", "Ge", "Ge", "Ge", "Ge", "Ge", "Ge", "Ge", "Ge", "Ge", "Ge", "Ge", "Ge", "Ge", "Ge", "Ge", "Ge", "Ge", "Ge", "Ge", "Ge", "Ge", "Ge", "Ge", "Ge", "Ge", "Ge", "Ge", "Ge", "Ge", "Ge", "Ge", "Ge", "Ge", "Ge", "Ge", "Ge", "Ge", "Ge", "Ge", "Ge", "Ge", "Ge", "Ge", "Ge", "Ge", "Ge", "Ge", "Ge", "Ge", "Ge", "Ge", "Ge", "Ge", "Ge", "Ge", "Ge", "Ge", "Ge", "Ge", "N", "N", "N", "N", "N", "N", "N", "N", "N", "Hf", "Hf", "Hf", "Hf", "Hf", "Hf", "Hf", "Hf", "Hf", "N", "N", "N", "N", "N", "N", "N", "N", "N", "Hf", "Hf", "Hf", "Hf", "Hf", "Hf", "Hf", "Hf", "Hf", "N", "N", "N", "N", "N", "N", "N", "N", "N", "Hf", "Hf", "Hf", "Hf", "Hf", "Hf", "Hf", "Hf", "Hf", "N", "N", "N", "N", "N", "N", "N", "N", "N", "Hf", "Hf", "Hf", "Hf", "Hf", "Hf", "Hf", "Hf", "Hf"], "cartesian_positions_angstrom": [[-3.806, 9.128, -16.883], [0.658, 4.679, -16.907], [-6.929, 8.249, -16.869], [-0.228, 1.538, -16.88], [-2.508, 3.799, -16.861], [-10.054, 7.371, -16.842], [-4.67, 6.021, -16.846], [-1.584, 6.872, -16.833], [-9.162, 10.487, -16.826], [-0.766, 3.266, -15.621], [-6.031, 4.717, -15.526], [-10.498, 9.194, -15.51], [-8.282, 6.85, -15.437], [0.215, 6.416, -15.464], [-7.347, 10.027, -15.434], [2.423, 4.246, -15.428], [-5.204, 7.781, -15.383], [-2.875, 5.549, -15.406], [-2.022, 2.006, -14.569], [-6.482, 6.44, -14.552], [-5.598, 9.588, -14.529], [-8.715, 8.68, -14.437], [-3.331, 7.393, -14.436], [-4.244, 4.217, -14.425], [-7.784, 11.864, -14.415], [1.032, 3.032, -14.404], [-1.062, 5.013, -14.387], [0.045, 4.048, -13.01], [-8.888, 8.191, -12.602], [-3.16, 7.91, -12.609], [-4.632, 4.08, -12.575], [-11.423, 8.004, -12.565], [-8.025, 6.039, -11.578], [-0.072, 2.067, -11.446], [0.081, 6.019, -11.424], [-8.061, 10.055, -11.262], [-3.977, 6.036, -11.268], [-5.959, 9.947, -9.981], [-6.076, 6.123, -9.98], [-1.93, 5.917, -9.931], [-1.994, 2.015, -9.93], [1.926, 2.125, -9.929], [-10.04, 8.031, -8.612], [-1.998, 8.038, -8.613], [-1.983, 3.985, -8.468], [-6.018, 8.034, -8.468], [1.988, 4.055, -8.468], [-12.016, 8.022, -7.121], [-8.058, 8.046, -7.117], [-3.979, 8.018, -7.117], [-4.034, 4.028, -7.122], [0.002, 4.02, -7.046], [0.011, 1.992, -5.673], [-8.026, 6.024, -5.696], [-8.031, 10.038, -5.682], [-0.01, 6.044, -5.672], [-4.009, 6.022, -5.682], [-6.02, 10.033, -4.257], [-2.007, 6.02, -4.257], [-6.02, 6.02, -4.257], [2.007, 2.007, -4.257], [-2.007, 2.007, -4.257], [-10.033, 8.027, -2.838], [-2.007, 8.027, -2.838], [-6.02, 8.027, -2.838], [2.007, 4.013, -2.838], [-2.007, 4.013, -2.838], [-4.013, 8.027, -1.419], [0.0, 4.013, -1.419], [-4.013, 4.013, -1.419], [-8.027, 8.027, -1.419], [4.013, 4.013, -1.419], [-8.027, 6.02, 0.0], [0.0, 6.02, 0.0], [-4.013, 6.02, 0.0], [-8.027, 10.033, 0.0], [0.0, 2.007, 0.0], [-2.007, 6.02, 1.419], [2.007, 2.007, 1.419], [-2.007, 2.007, 1.419], [-6.02, 6.02, 1.419], [-6.02, 10.033, 1.419], [-2.007, 8.027, 2.838], [2.007, 4.013, 2.838], [-2.007, 4.013, 2.838], [-6.02, 8.027, 2.838], [-10.033, 8.027, 2.838], [0.0, 4.013, 4.257], [-8.027, 8.027, 4.257], [4.013, 4.013, 4.257], [-4.013, 4.013, 4.257], [-4.013, 8.027, 4.257], [0.034, 6.008, 5.693], [-8.026, 10.031, 5.649], [-0.019, 2.009, 5.696], [-4.043, 6.028, 5.693], [-8.004, 6.014, 5.697], [-6.033, 10.058, 7.06], [-10.018, 9.993, 7.06], [-2.004, 6.012, 7.049], [-6.026, 6.008, 7.191], [-1.996, 2.002, 7.191], [2.09, 3.898, 8.519], [-6.09, 8.123, 8.522], [-10.039, 8.017, 8.522], [-2.059, 4.097, 8.566], [-1.946, 7.923, 8.565], [-4.042, 8.005, 9.862], [0.039, 3.99, 9.857], [-8.1, 8.021, 10.019], [-7.951, 11.974, 10.038], [-4.007, 3.988, 10.166], [-0.608, 2.024, 11.163], [-7.398, 5.946, 11.174], [0.87, 5.85, 11.202], [-4.856, 6.129, 11.207], [-8.061, 9.992, 11.608], [-6.953, 9.022, 12.99], [-9.046, 11.005, 13.008], [-0.23, 2.172, 13.016], [-7.783, 5.806, 13.026], [-4.682, 6.643, 13.037], [0.701, 5.356, 13.038], [-2.415, 4.447, 13.133], [-1.532, 7.595, 13.157], [-10.005, 8.016, 13.173], [-5.138, 8.487, 14.008], [-2.81, 6.255, 13.987], [1.603, 1.764, 14.031], [-0.666, 4.01, 14.037], [-8.228, 7.62, 14.067], [-3.744, 3.172, 14.042], [2.484, 4.842, 14.112], [-5.996, 5.306, 14.129], [-7.248, 10.768, 14.224], [1.149, 3.548, 15.43], [-6.429, 7.163, 15.438], [-3.343, 8.014, 15.45], [-1.972, 2.65, 15.446], [-5.506, 10.236, 15.465], [0.241, 0.457, 15.484], [-1.084, 5.786, 15.474], [-8.672, 9.356, 15.512], [-4.207, 4.908, 15.488], [-0.171, 2.234, 16.761], [2.921, 3.112, 16.803], [-2.42, 4.436, 16.781], [0.72, 5.345, 16.764], [-4.646, 6.706, 16.77], [-1.538, 7.56, 16.799], [-6.854, 8.912, 16.797], [-7.767, 5.821, 16.771], [-9.998, 8.022, 16.811], [1.602, 1.782, 18.099], [-7.326, 10.701, 18.096], [-0.636, 4.013, 18.073], [2.488, 4.905, 18.08], [-2.876, 6.226, 18.063], [-3.766, 3.118, 18.067], [-5.084, 8.472, 18.077], [-5.985, 5.349, 18.075], [-8.215, 7.586, 18.092], [-1.982, 2.676, 19.369], [1.147, 3.568, 19.377], [-4.195, 4.915, 19.371], [-1.082, 5.812, 19.363], [-6.429, 7.133, 19.386], [-3.306, 8.03, 19.378], [-8.643, 9.371, 19.388], [-5.529, 10.248, 19.394], [0.269, 0.452, 19.38], [-0.186, 2.239, 20.658], [2.941, 3.129, 20.677], [-2.41, 4.461, 20.665], [0.715, 5.36, 20.661], [-4.64, 6.698, 20.683], [-1.526, 7.589, 20.68], [-6.858, 8.929, 20.69], [-7.748, 5.821, 20.694], [-9.988, 8.034, 20.684], [-3.77, 3.135, 21.96], [-0.626, 4.026, 21.945], [-5.979, 5.342, 21.986], [-2.858, 6.227, 21.985], [-8.204, 7.612, 21.976], [-5.073, 8.502, 21.958], [1.586, 1.788, 21.996], [-7.331, 10.716, 21.992], [2.508, 4.922, 21.953]]}}], "notes_on_the_results": {"notes": ["at electron barriers under 0.28 eV the Fermi level is inside r²SCAN's own conduction band, whose electrons may hold the barrier up", "at hole barriers under 0.02 eV the Fermi level is inside r²SCAN's own valence band, whose holes may hold the barrier up", "the search could add or remove atoms at the chemical potentials given, as if from a reservoir, and the interface energy includes what that gained; had the two crystals been their only source, with pure elements left over, the same cells would give 2.30 J/m², or less if those elements reacted in turn"]}, "run_times": ["structure search with the learned potential PET-MAD, 6 runs (107 to 217 atoms): 335 to 949 s each on 16 vCPUs (AMD EPYC, Intel Xeon).", "r²SCAN relaxation in our DFT code, 2 runs (189 to 191 atoms): 402 to 404 s each on 16 vCPUs (AMD EPYC, Intel Xeon).", "r²SCAN single point in our DFT code (191 atoms): 668 s on 60 vCPUs (AMD EPYC).", "r²SCAN single point in our DFT code (189 atoms): 330 s on 60 vCPUs (AMD EPYC)."]}